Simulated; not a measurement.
{"formula": "Si", "space_group": "P6_3/mmc", "property": "point defect", "of": {"defect": "interstitial H"}, "method": {"name": "r²SCAN supercell at one k-point, searched from several starting structures in PBEsol, corrected for its size, and set against HSE06's band edges", "program": "VASP 6.6.1, with our DFT code for the band edges and the permittivity, and pydefect 0.10.1 for the correction", "known_error": "Hydrogen's levels were 0.07 eV from measured ones on average in eight semiconductors; formation energies were 0.5 eV off for Schottky and Frenkel pairs, nearly all in halides, and a like calculation of neutral oxygen vacancies was 0.8 eV off."}, "notes": ["Charges from +1 to −1 were calculated, in a supercell of 48 atoms whose images lie 9.9 Å apart. There, at one mean-value k-point, away from Γ, VASP relaxed eleven defect structures with PBEsol, and then, with r²SCAN, the best at each charge that the defect held. A relaxation stops, often at its first step in the second functional, once it is predicted to gain under 4 meV more in the first or 8 meV in the second, and that gain is counted. One that runs out of steps may have up to 50 meV left. The size correction (after Kumagai and Oba) uses a static permittivity of 11.4 to 12.3 by axis.", "H₂ is taken as no richer than at 1000 K and 1 bar, and all else is at 0 K.", "Only the nearest neighbours are listed, so longer bonds may be left out."], "caution": "The crystal's structure or ground state is in some doubt; see the notes after the results.", "structure": {"cell": {"a": 3.833, "c": 6.341}, "sites": [["Si", "4f", "1/3", "2/3", 0.0631]], "relaxed_in": "r²SCAN", "starting_structure": "a calculated one from the Materials Project"}, "values": {"host_band_gap_eV": 0.97, "stable_charges": [1, -1], "transition_levels": [{"charges": "+1/-1", "above_valence_band_eV": 0.51, "below_conduction_band_eV": 0.46}], "formation_energy_with_fermi_level_at_valence_band_top_eV": {"+1": 1.78, "0": 2.7, "-1": 2.8}, "formation_energy_with_fermi_level_in_mid_gap_eV": 2.26, "growth_for_these_energies": {"favours_the_defect": "most", "chemical_potentials_from_elements_at_0_K_eV": {"H": -0.71}, "in_equilibrium_with": ["H₂ gas at 1000 K and 1 bar"]}}, "ground_state": {"method": "r²SCAN", "program": "our DFT code", "energy_above_hull_meV_per_atom": 13, "magnetic_order": "none"}, "notes_on_the_results": {"notes": ["Aligned by the mean electrostatic potential, HSE06's valence-band top lies 0.26 eV below r²SCAN's, and its conduction-band bottom 0.09 eV above r²SCAN's, whose gap is 0.62 eV with the supercell's settings. Unless it is said below, a deep level stays put while those edges move, so its depth changes by that edge's shift.", "The level (+1/−1) takes more than one electron at once (negative U), and there the charge 0 lies 0.41 eV higher.", "At a charge of +1, it has 2 Si at 1.58 Å. At a charge of −1, it has 1 Si at 1.73 Å.", "The remaining notes are on the crystal's structure and ground state.", "Another structure of this formula, a measured one (COD 4104917) in space group Fd-3m, lies 13 meV per atom below the crystal.", "At its size, the gap in r²SCAN is typically 20 to 40% too narrow, by our tests, and can be under half the real one."]}, "run_times": {"this_property": ["Our DFT code, r²SCAN single point (4 atoms, 144 k-points): 10 s on 4 vCPUs (Intel Xeon).", "Our DFT code, HSE06 single point with band energies (4 atoms, 245 k-points, bands at 2 k-points): 12 s on 16 vCPUs (AMD EPYC).", "Our DFT code, r²SCAN single point with band energies (4 atoms, 320 k-points, bands at 4 k-points): 13 s on 4 vCPUs (Intel Xeon).", "Our DFT code, r²SCAN DFPT Γ-point phonons, permittivity and Born charges with their ground state (4 atoms, 320 k-points, 1,568-point k-mesh for the density and further k-points of its own for the field's response): 2.9 min on 4 vCPUs (Intel Xeon).", "pydefect, finite-size charge corrections, 11 runs: 2 to 3 s each on 4 vCPUs, summing to 23 s.", "Its runs, timed or not, include those on the perfect crystal, and any on an element, but not those behind its hull of competing phases."]}}